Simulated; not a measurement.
{"title": "A matched pair for the selective deposition of Mo: MoO₂Br₂, with SiMe₃(NMe₂) as the inhibitor, on Mo(110) and on SiO₂", "precursor": "MoO₂Br₂ [dibromodioxomolybdenum]", "inhibitor": "SiMe₃(NMe₂) [(dimethylamino)trimethylsilane]", "co-reactant": "H₂ [hydrogen]", "series": ["Selective deposition: each precursor, after SiMe₃(NMe₂) [(dimethylamino)trimethylsilane], on two surfaces. The first is bare Mo(110), and the second is amorphous SiO₂ with 4.1 OH per nm²", "Selective deposition: MoO₂Br₂ [dibromodioxomolybdenum], after each inhibitor, on two surfaces. The first is bare Mo(110), and the second is amorphous SiO₂ with 4.1 OH per nm²"], "method": "Plane-wave PAW DFT, on periodic slabs. Learned potentials quenched any glass and proposed the poses and paths, and r²SCAN+rVV10 refined the lowest, so it gives the structures, bond lengths and charges. The other functionals' energies are single points on those structures, with hybrids only where the slab has a gap. A lower pose or path may exist, and only a few sorts of first reaction were searched. On a layer those were up to three sorts at what is left of the surface, and one attack on the inhibitor.", "known_errors": "Such calculations failed our test of whether they predict a measured selectivity. A kinetic rule, which we fixed beforehand, turned their energies into a call of growth on one surface, on the other, or with no selectivity. It was right for 22 of 50 published cases (44%), where always saying “no selectivity” is right for 25. Of the 25 selective cases it got 6 and had 3 backwards, and it called 9 of the other 25 selective. Where all the functionals agreed it was right for 19 of 38. On 24 further cases it got 11, as does that same guess. This tests the slabs, the energies and that rule together, and says nothing of any one energy's accuracy. The simpler comparisons of rates that are given here weren't tested themselves, and neither they nor the methods' agreement should be read as a forecast of whether or where a film grows. Each surface is one small, ideal patch, which is taken to stay as it is. A rate is that of the most reactive site that was found, however scarce, so a face with few such sites can seem as reactive as one with many. Steps, grain boundaries, dirt, later reactions, the precursor's decomposition in the gas and the growth of nuclei are left out, so a ratio of first steps' rates isn't a film's selectivity. This method's transition states missed our check against measurements: r²SCAN+rVV10 put 18 of 19, mostly of small molecules on silicon and metals, lower against the gas than experiments do, and was off by 0.38 eV on average (76% of their mean size, or 3.7 decades in a rate at 250 °C), and rev-vdW-DF2 by 0.30 eV (59%). A second check judged r²SCAN+rVV10's mean errors by pass marks that we fixed beforehand. Its measurements are mostly of small molecules, and its desorptions mostly of weakly bound ones, near 200 K. The 55 free-energy barriers to desorption from metals were 22% off, mostly too high, which passes, but is no better than guessing one value for all (rev-vdW-DF2 was 30% off, mostly too low, and misses). Without Au and Ag r²SCAN+rVV10's error is 32%, which would miss. The 31 on bare oxides and graphite were 18% off, which passes (rev-vdW-DF2 was 29% off, and misses). The 20 prefactors of desorption were 1.5 decades off, mostly too high, which only just passes, but is no better than guessing one value for all. The 16 free-energy barriers to a first reaction on metals were 26% off, mostly too low, which misses (rev-vdW-DF2 was 26% off, mostly too low, and misses). The 14 free-energy barriers to a layer's decomposition on metals were 51% off, mostly too high, which misses, and is no better than guessing one value for all (rev-vdW-DF2 was 50% off, and misses). The worst was four times too high, in a perfect layer that left its fragments no free site, and 3 more layers gave no value. The 10 chances that a precursor reacts at a collision were 4.2 decades off, too high in 8, which misses, and is no better than guessing one value for all (rev-vdW-DF2 was 4.0 decades off, too high in 8, and misses). About half of those references are our estimates from the dose that saturates a face, whereas the calculation is for its best site. The 12 chances that H₂ or CH₄ reacts at a collision with a metal were 1.6 decades off, too high in 12, which passes (rev-vdW-DF2 was 1.0 decades off, too high in 10, and passes). The 43 full layers' densities were 27% off, which misses. On metals the outcome was right for 42 of 43 molecules that react on heating, and 18 of 27 that leave whole, which misses. Another 5 of its slowest cases hadn't ended. No rate was checked for a precursor of Mo, Ru or Hf, on a native oxide, or for any precursor on a layer. The SiO₂ slab isn't in its lowest form. The values here count from the slab as it was prepared, unless they say otherwise.", "definitions": "Energies are electronic ones, in eV, with no zero-point term. A binding energy, a top and a reaction energy count from the surface and the molecule apart, and are negative where they lie lower. A reaction's top is its highest saddle, or what stands in for one, and its products may lie higher still. Its barrier is that top above the whole molecule's bound state, as it's given. No barrier was searched between that state and the gas or a path's start, so the desorption barrier is taken as the binding's size. A reaction's values are those of the site where its path was followed, and its product may lie lower at another. A table of the fastest reaction's rates takes each method's own fastest at each temperature. But on a layer each reaction's way in from the gas was followed too, and gives the top where it's the harder step. A layer's loss counts from the intact layer, with any co-reactant apart. It's that of one of the better-held molecules, so a weaker one may go sooner, and the last ones later. A method that has no value for it is given r²SCAN+rVV10's in the fates. Those and the uptakes are a freshly dosed layer's, before any co-reactant. A star marks what is bound to the surface, and ·H a molecule or ligand that has taken up a hydrogen.", "rates": {"about": "Rates are by transition-state theory, from each named method's energies on r²SCAN+rVV10's structures, with a value for each temperature. The spread is the range of the methods' logarithms. rev-vdW-DF2 and optB88-vdW are close kin, so their agreement shows little. Gases are ideal, with their translation, rigid rotation, symmetry number and spin. Calculated vibrations are r²SCAN+rVV10's harmonic ones, of the whole molecule and of the surface's light atoms that it engages. A small imaginary one counts as real, and any under 50 cm⁻¹ is raised to that. Vibrations from the clean face are r²SCAN+rVV10's harmonic ones for the same sort of state without the inhibitor, so they leave out any entropy that crowding takes. Estimated vibrations come from a rule of ours, which turns a gas's rigid motions into soft vibrations and is fitted to calculated ones, so their prefactors are only typical ones. On 919 calculated states, most of them outside that fit, it misses the free energy's thermal part by 12% on average (about 13-fold in a rate at 280 °C), and by far more with bulky ligands, so it's shifted to match a like calculated state where there is one. Every site is taken to cover 0.2 nm², to match the calculated one, to ignore its neighbours and to trap each molecule that strikes it while it's empty. Desorption follows from that by detailed balance. “At once” marks a constant over kT/h, about 10¹³ s⁻¹, where this theory fails and no spread is given. A reaction's rate is how fast an unreacted site is converted for good, if that were its only reaction. A product can fall back until its by-product leaves, or until a further step uses it up, which is assumed to take a second. Only the time that a site spends unreacted is counted, so a rate can exceed that step's. A reaction with no barrier, whose product lies below the bound molecule, is taken straight from the gas, with no wait as that molecule, so its rate is an upper limit. A layer's group that leaves as a molecule counts as lost only once it's in the gas. An H atom that splits off an arriving molecule on a metal is assumed not to return. The rate includes the wait for a molecule, so it can't exceed the collisions, and methods that all reach that limit may still differ on the barrier. Tunnelling, other conformers and a weakly bound molecule's free gliding are left out, so the spread isn't the whole error. These are single steps on an ideal face, and not rates of growth.", "celsius": [250, 400, 550], "pressures_Pa": {"precursor": 10, "inhibitor": 100, "co-reactant": 100}}, "surfaces": {"Mo(110)": {"is": "bare Mo(110)", "work_function_eV": {"r²SCAN+rVV10": 4.74}}, "SiO₂": {"is": "amorphous SiO₂ with 4.1 OH per nm²", "note": "This is one patch of 1.5 nm² of one glass, whose sites differ from each other and from other patches'. It has strained small rings, and hollows about 5 Å deep.", "slab's_band_edges_from_the_vacuum_eV": {"r²SCAN+rVV10": {"highest_filled": -8.15, "lowest_empty": -1.93}, "HSE06-D3(BJ)": {"highest_filled": -9.09, "lowest_empty": -1.75}}}}, "precursor_on_the_clean_surfaces": {"Mo(110)": {"cell": "1.12 nm², 64 atoms before the gas, 3×3 k-points and 540 eV", "doubts": ["Some of these results are doubtful; see the notes after them."], "whole_molecule": {"held_by": "4 bonds between its Mo and the face's Mo, 5 bonds between its O and the face's Mo and 5 bonds between its Br and the face's Mo", "shortest_distances_Å": {"its Mo to the face's Mo": 2.29, "its O to the face's Mo": 2.05, "its Br to the face's Mo": 2.72}, "its_most_stretched_bond": "Mo–O, by 23%", "bader_charge_of_the_bound_molecule_e": -2.35, "binding_energy_eV": {"r²SCAN+rVV10": -5.66, "rev-vdW-DF2": -5.09, "optB88-vdW": -5.04, "spread": "0.62 eV (11%)"}, "vibrations": "calculated", "desorption": {"log10_prefactor_per_second_at_400_C": 18.0, "log10_rate_constant_per_second": {"r²SCAN+rVV10": [-35.5, -23.5, -16.0], "rev-vdW-DF2": [-30.0, -19.3, -12.5], "optB88-vdW": [-29.5, -18.9, -12.2], "spread": [6.0, 4.6, 3.8]}}}, "fastest_reaction_by_r²SCAN+rVV10_at_400_C": {"equation": "MoO₂Br₂ → MoBr* + O* + O* + Br*, in which further bonds part too", "doubts": ["Some of these results are doubtful; see the notes after them."], "sort": "scission of its Mo–Br bond", "bader_charge_of_the_gas's_atoms_at_its_end_e": -2.98, "reaction_energy_eV": {"r²SCAN+rVV10": -6.62, "rev-vdW-DF2": -5.99, "optB88-vdW": -5.91, "spread": "0.71 eV (11%)"}, "vibrations": "calculated", "notes_on_the_results": {"doubts": ["No barrier was found on the path to its product, so its rate is an upper limit.", "Bonds other than its own changed too, and the energies include that.", "Its reaction energy is that of a lower form of the product, to which no way was calculated."]}}, "log10_rate_of_the_fastest_reaction_per_site_per_second": {"r²SCAN+rVV10": [4.1, 4.1, 4.0], "rev-vdW-DF2": [4.1, 4.1, 4.0], "optB88-vdW": [4.1, 4.1, 4.0], "spread": [0.0, 0.0, 0.0]}, "other_reactions": [{"equation": "MoO₂Br₂ → MoOBr₂* + O*", "doubts": ["Some of these results are doubtful; see the notes after them."], "r²SCAN+rVV10": {"top_eV": -5.58, "reaction_energy_eV": -6.07}, "notes_on_the_results": {"doubts": ["At 400 °C its product mostly falls back.", "Its saddle is DFT's version of a proposed path's top, and wasn't joined to the reactants and the product, so a higher one may lie on the way."]}}], "notes_on_the_results": {"doubts": ["The bound molecule has a bond far longer than in the gas (Mo–O, by 23%), so it's only loosely called whole."]}}, "SiO₂": {"cell": "1.45 nm², 101 atoms before the gas, 1×1 k-points and 540 eV", "whole_molecule": {"held_by": "2 hydrogen bonds between its O and the face's H", "shortest_distances_Å": {"its O to the face's H": 1.87}, "bader_charge_of_the_bound_molecule_e": 0.04, "binding_energy_eV": {"r²SCAN+rVV10": -0.89, "rev-vdW-DF2": -0.82, "optB88-vdW": -1.07, "HSE06-D3(BJ)": -1.15, "ωB97M-V": -0.86, "spread": "0.33 eV (37%)"}, "vibrations": "calculated", "desorption": {"log10_prefactor_per_second_at_400_C": 17.6, "log10_rate_constant_per_second": {"r²SCAN+rVV10": [10.3, 11.9, 12.9], "rev-vdW-DF2": [10.9, 12.4, "at once"], "optB88-vdW": [8.6, 10.6, 11.8], "HSE06-D3(BJ)": [7.8, 10.0, 11.4], "ωB97M-V": [10.6, 12.1, 13.1], "spread": [3.1, 2.4, null]}}}, "fastest_reaction_by_r²SCAN+rVV10_at_400_C": {"equation": "O–H* + MoO₂Br₂ → O–MoO₂Br* + HBr", "sort": "exchange of its Br with the face's O–H", "lengths_at_its_top_Å": {"O–H, parting": 1.15, "H–Br, forming": 1.75, "Mo–O, forming": 2.05}, "barrier_eV": {"r²SCAN+rVV10": 0.84, "rev-vdW-DF2": 0.97, "optB88-vdW": 1.07, "HSE06-D3(BJ)": 1.09, "ωB97M-V": 0.87, "spread": "0.25 eV (30%)"}, "top_eV": {"r²SCAN+rVV10": -0.05, "rev-vdW-DF2": 0.15, "optB88-vdW": 0.01, "HSE06-D3(BJ)": -0.06, "ωB97M-V": 0.01, "spread": "0.21 eV"}, "reaction_energy_with_the_by_product_in_the_gas_eV": {"r²SCAN+rVV10": 0.16, "rev-vdW-DF2": 0.26, "optB88-vdW": 0.13, "HSE06-D3(BJ)": 0.12, "ωB97M-V": 0.05, "spread": "0.21 eV (131%)"}, "desorption_barrier_of_the_by_product_eV": {"r²SCAN+rVV10": 0.38, "rev-vdW-DF2": 0.34, "optB88-vdW": 0.39, "HSE06-D3(BJ)": 0.4, "ωB97M-V": 0.32, "spread": "0.08 eV (21%)"}, "vibrations": "calculated", "log10_prefactor_per_second_at_400_C": 12.6}, "log10_rate_of_the_fastest_reaction_per_site_per_second": {"r²SCAN+rVV10": [-0.5, -0.7, -0.7], "rev-vdW-DF2": [-2.4, -2.1, -1.9], "optB88-vdW": [-1.0, -1.1, -1.0], "HSE06-D3(BJ)": [-0.4, -0.6, -0.7], "ωB97M-V": [-1.1, -1.1, -1.1], "spread": [2.0, 1.5, 1.2]}, "other_reactions": [{"equation": "O–H* + MoO₂Br₂ → O–MoOBr₂(OH)*", "r²SCAN+rVV10": {"top_eV": -0.3, "reaction_energy_eV": -0.39}, "notes_on_the_results": {"doubts": ["At 400 °C its product mostly falls back."]}}]}}, "inhibitor_on_the_clean_surfaces": {"Mo(110)": {"cell": "1.12 nm², 64 atoms before the gas, 3×3 k-points and 510 eV", "whole_molecule": {"held_by": "1 bond between its N and the face's Mo", "shortest_distances_Å": {"its N to the face's Mo": 2.45}, "its_most_stretched_bond": "Si–N, by 5%", "bader_charge_of_the_bound_molecule_e": -0.12, "binding_energy_eV": {"r²SCAN+rVV10": -1.33, "rev-vdW-DF2": -1.1, "optB88-vdW": -1.15, "spread": "0.23 eV (17%)"}, "vibrations": "calculated", "desorption": {"log10_prefactor_per_second_at_400_C": 18.3, "log10_rate_constant_per_second": {"r²SCAN+rVV10": [6.1, 8.9, 10.6], "rev-vdW-DF2": [8.4, 10.6, 12.0], "optB88-vdW": [7.9, 10.3, 11.7], "spread": [2.3, 1.7, 1.4]}}}, "fastest_reaction_by_r²SCAN+rVV10_at_400_C": {"equation": "SiMe₃(NMe₂) → C₅H₁₄NSi* + H*, by C–H scission", "doubts": ["Some of these results are doubtful; see the notes after them."], "sort": "scission of one of its C–H bonds", "lengths_at_its_top_Å": {"C–H, parting": 1.43}, "bader_charge_of_the_gas's_atoms_at_its_end_e": -1.11, "barrier_eV": {"r²SCAN+rVV10": 0.41, "rev-vdW-DF2": 0.4, "optB88-vdW": 0.48, "spread": "0.08 eV (20%)"}, "top_eV": {"r²SCAN+rVV10": -0.92, "rev-vdW-DF2": -0.7, "optB88-vdW": -0.67, "spread": "0.25 eV (27%)"}, "reaction_energy_eV": {"r²SCAN+rVV10": -2.35, "rev-vdW-DF2": -2.03, "optB88-vdW": -1.97, "spread": "0.38 eV (16%)"}, "vibrations": "calculated", "log10_prefactor_per_second_at_400_C": 12.0, "notes_on_the_results": {"doubts": ["By r²SCAN+rVV10 at 400 °C its H could return within a second, so its rate holds only if that H is carried off.", "Its reaction energy is that of a lower form of the product, to which no way was calculated."]}}, "log10_rate_of_the_fastest_reaction_per_site_per_second": {"r²SCAN+rVV10": [5.3, 5.2, 4.7], "rev-vdW-DF2": [5.3, 4.4, 3.5], "optB88-vdW": [5.2, 4.2, 3.3], "spread": [0.1, 1.0, 1.4]}, "other_reactions": [{"equation": "SiMe₃(NMe₂) → SiC₄H₁₂N* + CH₃*", "doubts": ["Some of these results are doubtful; see the notes after them."], "r²SCAN+rVV10": {"top_eV": -0.85, "reaction_energy_eV": -2.36}, "notes_on_the_results": {"doubts": ["At 400 °C its product mostly falls back.", "Its reaction energy is that of a lower form of the product, to which no way was calculated."]}}, {"equation": "SiMe₃(NMe₂) → SiMe₃* + NMe₂*", "doubts": ["Some of these results are doubtful; see the notes after them."], "r²SCAN+rVV10": {"reaction_energy_eV": -2.42}, "notes_on_the_results": {"doubts": ["No path was found.", "On its path the molecule comes near its periodic image, so the values include that contact."]}}]}, "SiO₂": {"cell": "1.45 nm², 101 atoms before the gas, 1×1 k-points and 540 eV", "whole_molecule": {"held_by": "1 hydrogen bond between its N and the face's H", "shortest_distances_Å": {"its N to the face's H": 1.61}, "its_most_stretched_bond": "Si–N, by 3%", "bader_charge_of_the_bound_molecule_e": 0.12, "binding_energy_eV": {"r²SCAN+rVV10": -1.08, "rev-vdW-DF2": -1.06, "optB88-vdW": -1.3, "HSE06-D3(BJ)": -1.18, "ωB97M-V": -1.06, "spread": "0.24 eV (22%)"}, "vibrations": "calculated", "desorption": {"log10_prefactor_per_second_at_400_C": 18.2, "log10_rate_constant_per_second": {"r²SCAN+rVV10": [8.8, 10.9, 12.2], "rev-vdW-DF2": [9.0, 11.1, 12.4], "optB88-vdW": [6.7, 9.3, 10.9], "HSE06-D3(BJ)": [7.9, 10.2, 11.7], "ωB97M-V": [9.1, 11.1, 12.4], "spread": [2.4, 1.8, 1.5]}}}, "fastest_reaction_by_r²SCAN+rVV10_at_400_C": {"equation": "O–H* + SiMe₃(NMe₂) → O–SiMe₃* + HNMe₂", "doubts": ["Some of these results are doubtful; see the notes after them."], "sort": "exchange of its NMe₂ with the face's O–H", "lengths_at_its_top_Å": {"O–H, parting": 2.16, "H–N, forming": 1.02, "Si–O, forming": 1.93}, "barrier_eV": {"r²SCAN+rVV10": 0.45, "rev-vdW-DF2": 0.48, "optB88-vdW": 0.43, "HSE06-D3(BJ)": 0.54, "ωB97M-V": 0.38, "spread": "0.16 eV (36%)"}, "top_eV": {"r²SCAN+rVV10": -0.64, "rev-vdW-DF2": -0.59, "optB88-vdW": -0.87, "HSE06-D3(BJ)": -0.64, "ωB97M-V": -0.68, "spread": "0.28 eV (44%)"}, "reaction_energy_with_the_by_product_in_the_gas_eV": {"r²SCAN+rVV10": -0.99, "rev-vdW-DF2": -0.92, "optB88-vdW": -1.02, "HSE06-D3(BJ)": -1.01, "ωB97M-V": -1.0, "spread": "0.10 eV (10%)"}, "desorption_barrier_of_the_by_product_eV": {"r²SCAN+rVV10": 0.51, "rev-vdW-DF2": 0.47, "optB88-vdW": 0.66, "HSE06-D3(BJ)": 0.54, "ωB97M-V": 0.54, "spread": "0.19 eV (37%)"}, "vibrations": "calculated", "log10_prefactor_per_second_at_400_C": 12.1, "notes_on_the_results": {"doubts": ["An approximate top stands in for its transition state, so its rate is rough.", "Its top is a saddle that a separate search of ours found, and wasn't converged again here."]}}, "log10_rate_of_the_fastest_reaction_per_site_per_second": {"r²SCAN+rVV10": [3.3, 2.4, 1.7], "rev-vdW-DF2": [2.8, 2.0, 1.4], "optB88-vdW": [5.1, 4.1, 3.2], "HSE06-D3(BJ)": [3.3, 2.3, 1.7], "ωB97M-V": [3.7, 2.6, 2.0], "spread": [2.3, 2.1, 1.8]}}}, "inhibitor_layers": {"Mo(110)": {"form": "a layer of SiC₅H₁₄N from SiMe₃(NMe₂), held by C–Mo and N–Mo bonds (SiMe₃(NMe₂) → SiC₅H₁₄N* + ½ H₂)", "molecules_in_the_cell": 3, "molecules_per_nm2": 2.0, "height_Å": 5.5, "bonds_to_the_face": {"C–Mo": {"for_each_molecule": 2.3, "mean_Å": 2.36}, "N–Mo": {"for_each_molecule": 1.0, "mean_Å": 2.44}}, "share_of_the_face_hidden_from_above": 0.82, "widest_opening_from_above_Å": 1.9, "widest_opening_with_one_missing_Å": 7.2, "energy_of_adding_the_first_eV": {"r²SCAN+rVV10": -1.64, "rev-vdW-DF2": -1.46, "optB88-vdW": -1.42, "spread": "0.22 eV (13%)"}, "loss_by_heat": {"equation": "C₅H₁₄NSi* → CH₂* + C₄H₁₂NSi*", "doubts": ["Only the scission of one of each molecule's Si–C bonds was searched. Its other bonds may part far sooner.", "Some of these results are doubtful; see the notes after them."], "top_eV": {"r²SCAN+rVV10": 0.28, "rev-vdW-DF2": 0.26, "optB88-vdW": 0.36, "spread": "0.10 eV (36%)"}, "reaction_energy_eV": {"r²SCAN+rVV10": -0.34, "rev-vdW-DF2": -0.27, "optB88-vdW": -0.13, "spread": "0.21 eV (62%)"}, "vibrations": "calculated and estimated", "log10_rate_of_crossing_its_top_per_molecule_per_second": {"r²SCAN+rVV10": [10.1, 10.6, 11.0], "rev-vdW-DF2": [10.3, 10.8, 11.1], "optB88-vdW": [9.4, 10.1, 10.5], "spread": [0.9, 0.7, 0.6]}, "notes_on_the_results": {"doubts": ["By r²SCAN+rVV10 at 400 °C its product mostly falls back, so its rate of crossing is an upper limit on its decomposing by this path.", "In C₅H₁₄NSi* → CH₂* + C₄H₁₂NSi* nothing was followed to the gas. Its products lie where the path ended, which may be far above their lowest places. So the molecule may decompose nearly as fast as it crosses that top."]}}, "loss_by_H₂": {"equation": "C₅H₁₄NSi* + H₂ → SiMe₃(NMe₂) + H*", "doubts": ["Some of these results are doubtful; see the notes after them."], "reaction_energy_with_the_by_product_in_the_gas_eV": {"r²SCAN+rVV10": 0.46, "rev-vdW-DF2": 0.46, "optB88-vdW": 0.58, "spread": "0.12 eV (26%)"}, "vibrations": "calculated", "notes_on_the_results": {"doubts": ["Its path passes through a minimum at -1.47 eV in r²SCAN+rVV10, and its rate includes the wait there, with another state's vibrations standing in for that minimum's.", "This is of H₂'s binding. The bound molecule has a bond far longer than in the gas (H–H, by 25%), so it's only loosely called whole.", "The layer is crowded, in that its weakest molecule gains 0.4 eV less than a lone one in r²SCAN+rVV10. Any one molecule's loss can relieve that, so a fast loss may only thin the layer."]}}}, "SiO₂": {"form": "a layer of SiC₃H₉ from SiMe₃(NMe₂), held by Si–O bonds, in place of some of the face's H (SiMe₃(NMe₂) + H* → SiC₃H₉* + C₂H₇N)", "molecules_in_the_cell": 4, "molecules_per_nm2": 2.8, "height_Å": 3.1, "bonds_to_the_face": {"Si–O": {"for_each_molecule": 1.0, "mean_Å": 1.67}}, "share_of_the_face_hidden_from_above": 0.79, "widest_opening_from_above_Å": 3.2, "widest_opening_with_one_missing_Å": 5.1, "face's_protons_left_in_the_cell": {"O–H": 2}, "energy_of_adding_the_first_eV": {"r²SCAN+rVV10": -1.06, "rev-vdW-DF2": -0.97, "optB88-vdW": -1.11, "HSE06-D3(BJ)": -1.12, "ωB97M-V": -1.06, "spread": "0.15 eV (14%)"}, "loss_by_heat": {"equation": "C₃H₉OSi* + H* → C₃H₁₀OSi", "doubts": ["Some of these results are doubtful; see the notes after them."], "top_eV": {"r²SCAN+rVV10": 1.49, "rev-vdW-DF2": 1.39, "optB88-vdW": 1.46, "HSE06-D3(BJ)": 1.59, "ωB97M-V": 1.52, "spread": "0.20 eV (13%)"}, "reaction_energy_with_the_by_product_in_the_gas_eV": {"r²SCAN+rVV10": 2.16, "rev-vdW-DF2": 1.95, "optB88-vdW": 2.21, "HSE06-D3(BJ)": 2.31, "ωB97M-V": 2.17, "spread": "0.36 eV (17%)"}, "vibrations": "calculated and estimated", "log10_rate_per_molecule_per_second": {"r²SCAN+rVV10": [-1.4, 2.0, 4.1], "rev-vdW-DF2": [-0.4, 2.7, 4.7], "optB88-vdW": [-1.5, 2.2, 4.3], "HSE06-D3(BJ)": [-2.5, 1.3, 3.5], "ωB97M-V": [-1.7, 1.8, 3.9], "spread": [2.1, 1.4, 1.2]}, "notes_on_the_results": {"doubts": ["Its top has no imaginary vibration among the atoms that were moved, so it's very flat, or needs more of the face to move.", "A path with a saddle 0.28 eV lower was passed over, for its poorer product or its other stages.", "The step C₃H₉OSi* + H* → C₃H₁₀OSi uses up a cell's 2 remaining acidic H, so by itself it can take at most 2 of its 4 molecules, and only thins the layer.", "The layer is crowded, in that its weakest molecule gains 0.4 eV less than a lone one in r²SCAN+rVV10. Any one molecule's loss can relieve that, so a fast loss may only thin the layer."]}}, "loss_by_H₂": {"equation": "C₃H₉Si* + H₂ → C₃H₁₀Si + H*", "doubts": ["Some of these results are doubtful; see the notes after them."], "reaction_energy_with_the_by_product_in_the_gas_eV": {"rev-vdW-DF2": 1.13, "optB88-vdW": 1.4, "HSE06-D3(BJ)": 1.21, "ωB97M-V": 1.29}, "vibrations": "calculated", "notes_on_the_results": {"doubts": ["The layer is crowded, in that its weakest molecule gains 0.4 eV less than a lone one in r²SCAN+rVV10. Any one molecule's loss can relieve that, so a fast loss may only thin the layer."]}}}}, "precursor_on_a_full_layer": {"Mo(110)": {"note": "These take the layer as given, though r²SCAN+rVV10 doesn't show it to stay at 250 or 400 or 550 °C.", "cell": "1.54 nm², with 151 atoms in the slab and its layer, 2×2 k-points and a cutoff of 540 eV", "doubts": ["Some of these results are doubtful; see the notes after them."], "not_searched": ["No further reaction was searched, since in the learned potential the precursor reacts freely with the face itself."], "whole_molecule": {"held_by": "bonding of its Mo to the face's Mo, bonding of its O to the face's Mo and bonding of its Br to the face's Mo", "shortest_distances_Å": {"its O to the face's Mo": 2.02, "its Mo to the face's Mo": 2.36}, "height_of_its_Mo_above_the_undisturbed_layer's_highest_heavy_atom_Å": -2.8, "bader_charge_of_the_bound_molecule_e": -2.35, "binding_energy_eV": {"r²SCAN+rVV10": -4.95, "rev-vdW-DF2": -4.4, "optB88-vdW": -4.51, "spread": "0.55 eV (11%)"}, "vibrations": "estimated", "desorption": {"log10_prefactor_per_second_at_400_C": 18.2, "log10_rate_constant_per_second": {"r²SCAN+rVV10": [-28.4, -18.0, -11.4], "rev-vdW-DF2": [-23.0, -13.8, -8.0], "optB88-vdW": [-24.1, -14.7, -8.7], "spread": [5.4, 4.2, 3.4]}}}, "fastest_reaction_by_r²SCAN+rVV10_at_400_C": {"equation": "MoO₂Br₂ → MoO₂Br* + Br*", "doubts": ["Some of these results are doubtful; see the notes after them."], "sort": "scission of its Mo–Br bond", "lengths_at_its_top_Å": {"Mo–Br, parting": 2.7}, "barrier_eV": {"r²SCAN+rVV10": 0.59, "rev-vdW-DF2": 0.66, "optB88-vdW": 0.68, "spread": "0.09 eV (15%)"}, "top_eV": {"r²SCAN+rVV10": -4.37, "rev-vdW-DF2": -3.74, "optB88-vdW": -3.83, "spread": "0.63 eV (14%)"}, "reaction_energy_eV": {"r²SCAN+rVV10": -5.08, "rev-vdW-DF2": -4.47, "optB88-vdW": -4.49, "spread": "0.61 eV (12%)"}, "vibrations": "from the clean face and estimated", "log10_prefactor_per_second_at_400_C": 13.2, "notes_on_the_results": {"doubts": ["By r²SCAN+rVV10 at 400 °C its product mostly falls back, so its rate rests on the assumed further step, and would be higher if that is quicker.", "The search moved inhibitors by up to 2.4 Å across the face, and the energies include that. No barrier to those moves was calculated, so the layer may block more than this shows.", "Other bonds changed too, or an inhibitor was pushed up, and the energies include that."]}}, "log10_rate_of_the_fastest_reaction_per_site_per_second": {"r²SCAN+rVV10": [1.2, 0.9, 0.8], "rev-vdW-DF2": [0.7, 0.5, 0.4], "optB88-vdW": [-0.2, -0.1, -0.1], "spread": [1.4, 1.0, 0.9]}, "notes_on_the_results": {"doubts": ["The search moved inhibitors by up to 2.6 Å across the face, and the energies include that. No barrier to those moves was calculated, so the layer may block more than this shows."]}}, "SiO₂": {"note": "These take the layer as given, though r²SCAN+rVV10 doesn't show it to stay at 400 or 550 °C.", "cell": "1.45 nm², with 149 atoms in the slab and its layer, 1×1 k-points and a cutoff of 540 eV", "not_searched": ["The clean face's reaction O–H* + MoO₂Br₂ → O–MoOBr₂(OH)* wasn't searched here."], "whole_molecule": {"held_by": "no bond or hydrogen bond, going by distances", "shortest_distances_Å": {"its Mo to an inhibitor's H": 3.23}, "height_of_its_Mo_above_the_undisturbed_layer's_highest_heavy_atom_Å": 0.7, "bader_charge_of_the_bound_molecule_e": -0.01, "binding_energy_eV": {"r²SCAN+rVV10": -0.46, "rev-vdW-DF2": -0.37, "optB88-vdW": -0.59, "HSE06-D3(BJ)": -0.64, "ωB97M-V": -0.51, "spread": "0.27 eV (59%)"}, "vibrations": "estimated", "desorption": {"log10_rate_constant_per_second": {"r²SCAN+rVV10": ["at once", "at once", "at once"], "rev-vdW-DF2": ["at once", "at once", "at once"], "optB88-vdW": [12.7, "at once", "at once"], "HSE06-D3(BJ)": [12.2, "at once", "at once"], "ωB97M-V": ["at once", "at once", "at once"]}}}, "fastest_reaction_by_r²SCAN+rVV10_at_400_C": {"equation": "O–H* + MoO₂Br₂ → O–MoO₂Br* + HBr", "sort": "exchange of its Br with the face's O–H", "lengths_at_its_top_Å": {"O–H, parting": 1.26, "H–Br, forming": 1.64, "Mo–O, forming": 1.99}, "barrier_eV": {"r²SCAN+rVV10": 1.32, "rev-vdW-DF2": 1.51, "optB88-vdW": 1.43, "HSE06-D3(BJ)": 1.41, "ωB97M-V": 1.3, "spread": "0.21 eV (16%)"}, "top_eV": {"r²SCAN+rVV10": 0.85, "rev-vdW-DF2": 1.14, "optB88-vdW": 0.84, "HSE06-D3(BJ)": 0.77, "ωB97M-V": 0.79, "spread": "0.37 eV (44%)"}, "reaction_energy_with_the_by_product_in_the_gas_eV": {"r²SCAN+rVV10": 0.4, "rev-vdW-DF2": 0.62, "optB88-vdW": 0.39, "HSE06-D3(BJ)": 0.3, "ωB97M-V": 0.22, "spread": "0.40 eV (100%)"}, "desorption_barrier_of_the_by_product_eV": {"r²SCAN+rVV10": 0.26, "rev-vdW-DF2": 0.25, "optB88-vdW": 0.32, "HSE06-D3(BJ)": 0.31, "ωB97M-V": 0.26, "spread": "0.07 eV (27%)"}, "vibrations": "calculated and from the clean face and estimated", "log10_prefactor_per_second_at_400_C": 11.9}, "log10_rate_of_the_fastest_reaction_per_site_per_second": {"r²SCAN+rVV10": [-9.1, -7.4, -6.2], "rev-vdW-DF2": [-11.9, -9.5, -8.0], "optB88-vdW": [-9.0, -7.3, -6.2], "HSE06-D3(BJ)": [-8.3, -6.8, -5.7], "ωB97M-V": [-8.5, -6.9, -5.8], "spread": [3.6, 2.7, 2.3]}, "other_reactions": [{"equation": "O–[C₃H₉Si]* + MoO₂Br₂ → O–MoOBr₂(O[C₃H₉Si])*, where the inhibitor's group is in square brackets", "r²SCAN+rVV10": {"top_eV": 1.12, "reaction_energy_eV": -0.31}, "notes_on_the_results": {"doubts": ["At 400 °C its product mostly falls back."]}}]}}, "precursor_on_a_layer_with_one_molecule_missing": {"Mo(110)": {"note": "These take the layer as given, though r²SCAN+rVV10 doesn't show it to stay at 250 or 400 or 550 °C.", "cell": "1.54 nm², with 130 atoms in the slab and its layer, 2×2 k-points and a cutoff of 540 eV", "not_searched": ["No further reaction was searched, since in the learned potential the precursor reacts freely with the face itself."], "whole_molecule": {"held_by": "bonding of its Mo to the face's Mo, bonding of its O to the face's Mo and bonding of its Br to the face's Mo", "shortest_distances_Å": {"its O to the face's Mo": 2.04, "its Mo to the face's Mo": 2.3}, "height_of_its_Mo_above_the_undisturbed_layer's_highest_heavy_atom_Å": -2.9, "bader_charge_of_the_bound_molecule_e": -2.47, "binding_energy_eV": {"r²SCAN+rVV10": -5.87, "rev-vdW-DF2": -5.32, "optB88-vdW": -5.35, "spread": "0.55 eV (9%)"}, "vibrations": "estimated", "desorption": {"log10_prefactor_per_second_at_400_C": 18.2, "log10_rate_constant_per_second": {"r²SCAN+rVV10": [-37.3, -24.9, -17.0], "rev-vdW-DF2": [-31.9, -20.7, -13.6], "optB88-vdW": [-32.3, -21.0, -13.9], "spread": [5.4, 4.2, 3.4]}}}, "fastest_reaction_by_r²SCAN+rVV10_at_400_C": {"equation": "MoO₂Br₂ → MoO₂Br* + Br*", "doubts": ["Some of these results are doubtful; see the notes after them."], "sort": "scission of its Mo–Br bond", "reaction_energy_eV": {"r²SCAN+rVV10": -5.96, "rev-vdW-DF2": -5.35, "optB88-vdW": -5.39, "spread": "0.61 eV (10%)"}, "vibrations": "from the clean face and estimated", "notes_on_the_results": {"doubts": ["No barrier was found on the path to its product, so its rate is an upper limit.", "That nothing hinders its way from the gas is the learned potential's finding alone.", "Other bonds changed too, or an inhibitor was pushed up, and the energies include that."]}}, "log10_rate_of_the_fastest_reaction_per_site_per_second": {"r²SCAN+rVV10": [4.1, 4.1, 4.0], "rev-vdW-DF2": [4.1, 4.1, 4.0], "optB88-vdW": [4.1, 4.1, 4.0], "spread": [0.0, 0.0, 0.0]}, "other_reactions": [{"equation": "MoO₂Br₂ → its products* (Mo–O parted)", "doubts": ["Some of these results are doubtful; see the notes after them."], "r²SCAN+rVV10": {"reaction_energy_eV": -5.55}, "notes_on_the_results": {"doubts": ["No barrier was found.", "At 400 °C its product mostly falls back.", "That nothing hinders its way from the gas is the learned potential's finding alone."]}}]}, "SiO₂": {"note": "These take the layer as given, though r²SCAN+rVV10 doesn't show it to stay at 400 or 550 °C.", "cell": "1.45 nm², with 137 atoms in the slab and its layer, 1×1 k-points and a cutoff of 540 eV", "not_searched": ["The clean face's reaction O–H* + MoO₂Br₂ → O–MoOBr₂(OH)* wasn't searched here."], "whole_molecule": {"held_by": "no bond or hydrogen bond, going by distances", "shortest_distances_Å": {"its O to the face's Si": 3.19}, "height_of_its_Mo_above_the_undisturbed_layer's_highest_heavy_atom_Å": 0.1, "bader_charge_of_the_bound_molecule_e": 0.0, "binding_energy_eV": {"r²SCAN+rVV10": -0.55, "rev-vdW-DF2": -0.47, "optB88-vdW": -0.69, "HSE06-D3(BJ)": -0.72, "ωB97M-V": -0.57, "spread": "0.25 eV (45%)"}, "vibrations": "estimated", "desorption": {"log10_rate_constant_per_second": {"r²SCAN+rVV10": ["at once", "at once", "at once"], "rev-vdW-DF2": ["at once", "at once", "at once"], "optB88-vdW": [11.7, 12.9, "at once"], "HSE06-D3(BJ)": [11.4, 12.7, "at once"], "ωB97M-V": [12.8, "at once", "at once"]}}}, "fastest_reaction_by_r²SCAN+rVV10_at_400_C": {"equation": "O–H* + MoO₂Br₂ → O–MoO₂Br* + HBr", "sort": "exchange of its Br with the face's O–H", "lengths_at_its_top_Å": {"O–H, parting": 1.3, "H–Br, forming": 1.63, "Mo–O, forming": 2.04}, "barrier_eV": {"r²SCAN+rVV10": 0.8, "rev-vdW-DF2": 0.86, "optB88-vdW": 0.86, "HSE06-D3(BJ)": 0.91, "ωB97M-V": 0.9, "spread": "0.11 eV (14%)"}, "top_eV": {"r²SCAN+rVV10": 0.26, "rev-vdW-DF2": 0.38, "optB88-vdW": 0.17, "HSE06-D3(BJ)": 0.19, "ωB97M-V": 0.33, "spread": "0.21 eV (81%)"}, "reaction_energy_with_the_by_product_in_the_gas_eV": {"r²SCAN+rVV10": 0.21, "rev-vdW-DF2": 0.26, "optB88-vdW": 0.09, "HSE06-D3(BJ)": 0.1, "ωB97M-V": 0.12, "spread": "0.17 eV (81%)"}, "desorption_barrier_of_the_by_product_eV": {"r²SCAN+rVV10": 0.4, "rev-vdW-DF2": 0.33, "optB88-vdW": 0.41, "HSE06-D3(BJ)": 0.41, "ωB97M-V": 0.35, "spread": "0.08 eV (20%)"}, "vibrations": "calculated and from the clean face and estimated", "log10_prefactor_per_second_at_400_C": 12.7}, "log10_rate_of_the_fastest_reaction_per_site_per_second": {"r²SCAN+rVV10": [-2.6, -2.2, -1.8], "rev-vdW-DF2": [-3.9, -3.1, -2.6], "optB88-vdW": [-1.7, -1.5, -1.3], "HSE06-D3(BJ)": [-2.0, -1.7, -1.4], "ωB97M-V": [-3.3, -2.7, -2.3], "spread": [2.2, 1.6, 1.3]}, "other_reactions": [{"equation": "O–[C₃H₉Si]* + MoO₂Br₂ → O–MoO₂Br* + [C₃H₉Si]Br, where the inhibitor's group is in square brackets", "r²SCAN+rVV10": {"top_eV": 1.06, "reaction_energy_with_the_by_product_in_the_gas_eV": 0.32}}]}}, "comparison": {"about": "These are calculated steps on ideal slabs, and no forecast of whether or where a film grows, even where the methods agree. A rule that we built on such steps called 22 of 50 published cases of selective deposition rightly (44%), where always saying “no selectivity” gets 25. What follows comes from the same states as the rates above. The precursor's uptake is how often an empty site gains it for at least a second. Where the bound molecule stays that long, every collision is assumed to count, less any that a calculated saddle before that state turns back. Otherwise it's the collisions times the chance of its likeliest reaction that leaves its central atom there. It has a range where a product can fall back or carry that atom off, or where the whole molecule, if it ignored its neighbours, would fill most sites but leaves within a second, as the further step that uses that state up takes a second or no time. Where r²SCAN+rVV10 has a by-product leave within that second, its calculated exit is the further step, and gives no range. By our own criterion the inhibitor stays where a lone molecule takes the layer's form within 100 s at 100 Pa, and then can't return to the gas within a second. A form that loses an H to a metal, or an acidic one to a bare metallic nitride's N or a metal's adsorbed O (whose hop to the metal is assumed), stays instead unless it's over 0.2 eV uphill in free energy, with that H adsorbed or gone as H₂ at 0.1 Pa, and always where we lack the H's energy. The layer is then taken to be complete, unless heat removes one of its molecules, or takes one over the top of a scission on a metal (other than a β hydrogen's), within a second, which may only thin it, and the precursor then has no rate. Nor has it where a form that wouldn't last crosses such a top, or loses one of two fragments other than H, sooner than it returns to the gas. Otherwise, where no form stays the surface is taken to be clean, though a few molecules may still break there, and where only another form does, whose layer wasn't calculated, the precursor has no rate. A layer is full by our own cut-off on what a further molecule gains, and a missing molecule's site is as it was before the inhibitor came. Further bonds, cross-links and reactions of a molecule's leftover ligands are left out, and only a few sorts of loss were searched. A form that has given off a by-product is assumed not to return, though on a hydroxylated oxide it might, by taking a neighbouring OH's proton.", "the_inhibitor's_fate": {"Mo(110)": {"note": "These leave out a possible way of decomposing, which wasn't searched.", "r²SCAN+rVV10": ["thins or decomposes", "thins or decomposes", "thins or decomposes"], "rev-vdW-DF2": ["thins or decomposes", "thins or decomposes", "thins or decomposes"], "optB88-vdW": ["thins or decomposes", "thins or decomposes", "thins or decomposes"]}, "SiO₂": {"r²SCAN+rVV10": ["stays", "is thinned by heat", "is thinned by heat"], "rev-vdW-DF2": ["stays", "is thinned by heat", "is thinned by heat"], "optB88-vdW": ["stays", "is thinned by heat", "is thinned by heat"], "HSE06-D3(BJ)": ["stays", "is thinned by heat", "is thinned by heat"], "ωB97M-V": ["stays", "is thinned by heat", "is thinned by heat"]}}, "log10_of_the_precursor's_uptake_on_Mo(110)_over_that_on_SiO₂": {"without the inhibitor": {"r²SCAN+rVV10": ["2.2 to 4.6", "2.8 to 4.7", "3.2 to 4.7"], "rev-vdW-DF2": ["3.4 to 6.5", "3.8 to 6.2", "4.0 to 6.0"], "optB88-vdW": ["2.3 to 5.2", "2.9 to 5.1", "3.2 to 5.1"], "spread": [1.9, 1.5, 1.3]}}, "at_400_C": {"without the inhibitor": "By r²SCAN+rVV10, on Mo(110) the precursor binds by 5.7 eV and stays, and is assumed to be taken up at every collision, which is an upper limit, as any barrier on its way in is left out. On Mo(110) its bound state already has a bond far longer than in the gas, and so is partly reacted. On SiO₂ the precursor is taken up by reacting (O–H* + MoO₂Br₂ → O–MoO₂Br* + HBr), at about 10^-1 s⁻¹, or at about 10^1 s⁻¹ if the product of another path (O–H* + MoO₂Br₂ → O–MoOBr₂(OH)*), which can fall back, is used up at once. Its calculated uptake is at least tenfold faster on Mo(110) by all 3 methods."}}}